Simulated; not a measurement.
{"formula": "NaTaO2", "space_group": "P6_3/mmc", "property": "band gap", "method": {"name": "HSE06, without phonons or spin–orbit coupling, but for the values that name the coupling", "program": "dft", "known_error": "In our tests on 25 oxides of early transition metals to which it gave 2 to 4 eV, HSE06 missed the measured gap, mostly an edge of absorption, by 0.4 eV on average, and was usually too wide."}, "notes": ["HSE06's band edges were sought on its k-mesh, at points where the ground state's bands lie at or near their edges, and where its own levels pointed to a narrower gap. So a place that symmetry doesn't fix is usually taken from those bands, and is only rough.", "The change that spin–orbit coupling makes to the gap is from HSE06 made self-consistent with it.", "Coordinates of k are in the reciprocal axes of the conventional cell."], "structure": {"cell": {"a": 2.941, "c": 11.56}, "sites": [["Na", "2a", 0, 0, 0], ["Ta", "2c", "1/3", "2/3", 0.25], ["O", "4f", "1/3", "2/3", 0.6364]], "relaxed_in": "r²SCAN", "starting_structure": "a calculated one from the Alexandria database"}, "values": {"band_gap_eV": 2.35, "gap_type": "indirect, but nearly direct", "valence_top_at": "Γ", "conduction_bottom_at": "near k = (0.07, 0.05, 0)", "least_direct_gap_eV": 2.38, "least_direct_gap_at": "Γ", "band_gap_with_spin_orbit_eV": 2.29, "gap_type_with_spin_orbit": "indirect", "least_direct_gap_with_spin_orbit_eV": 2.37}, "ground_state": {"method": "r²SCAN", "program": "dft", "energy_above_hull_meV_per_atom": 17, "band_gap_eV": 1.83, "band_gap_with_spin_orbit_eV": 1.76, "magnetic_order": "none"}, "notes_on_the_results": {"notes": ["At their nearest, the two edges' k-points lie 0.26 Å⁻¹ apart."]}, "run_times": {"this_property": ["HSE06 single point with band energies, 2 runs (8 atoms, bands at 1 k-point): 6 s (72 k-points) and 14 s (128 k-points) on 16 vCPUs (Intel Xeon).", "HSE06+SOC single point with band energies (8 atoms, 72 k-points, bands at 1 k-point): 28 s on 16 vCPUs (Intel Xeon).", "Together these used 13 vCPU-minutes."]}}